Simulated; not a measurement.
{"formula": "InSbSe", "space_group": "Pm", "property": "dielectric response", "method": {"name": "r²SCAN perturbation theory for the field, and r²SCAN+rVV10 finite displacements for the vibrations, at 0 K", "program": "dft", "known_error": "In our tests against measurements, in r²SCAN, electronic permittivities of main-group and closed-shell compounds were typically 4% too high (65 crystals), and static ones under 20 were 4% off (85, mostly measured at room temperature)."}, "notes": ["In our tests on crystals that have gaps under 1.5 eV and no Pb or Bi, the electronic permittivity was up to 40% off.", "The indices and the reflectance, at normal incidence, hold well below the gap and above the vibrations, and the polarisability is by Clausius and Mossotti's relation. A single permittivity is a mean over directions, and the single index and the reflectance follow from the mean electronic permittivity. The principal indices are listed lowest first, and the birefringence is their spread.", "Tensors have x along a and y in the plane of a and b, and a Born tensor is that of the atom at its site's listed position, with a row for each direction of the field. An element's sites are numbered in the structure's order.", "The listed frequencies are harmonic, at Γ and transverse, with each degenerate set given once. Stability away from Γ wasn't calculated.", "The static permittivity is for a cell that keeps its shape, so it leaves out any part from a piezoelectric strain.", "The values leave out spin–orbit coupling.", "The remaining notes are on the crystal's structure and ground state.", "Without spin–orbit coupling, a narrow gap in r²SCAN+rVV10 of a compound of Sb, Te, Hg or Tl can be too wide as well as too narrow."], "values": {"static_permittivity": 9.82, "electronic_permittivity": 7.8, "ionic_permittivity": 2.02, "refractive_index": 2.79, "principal_refractive_indices": [2.598, 2.763, 3.001], "birefringence": 0.403, "reflectance_below_the_gap": 0.223, "electronic_polarisability_Å3_per_formula_unit": 16.6, "static_permittivity_tensor": [[9.46, 0, -0.13], [0, 11.6, 0], [-0.13, 0, 8.36]], "electronic_permittivity_tensor": [[6.77, 0, -0.13], [0, 9.01, 0], [-0.13, 0, 7.62]], "born_charges_e": [{"site": "In1", "mean": 2.29, "tensor": [[3.08, 0, 0.73], [0, 2.56, 0], [0.42, 0, 1.24]]}, {"site": "In2", "mean": 2.18, "tensor": [[2.31, 0, -0.78], [0, 2.83, 0], [-0.45, 0, 1.4]]}, {"site": "Sb1", "mean": -0.11, "tensor": [[-0.33, 0, 0.02], [0, -0.2, 0], [-0.32, 0, 0.2]]}, {"site": "Sb2", "mean": -0.08, "tensor": [[-0.31, 0, -0.03], [0, -0.14, 0], [0.41, 0, 0.21]]}, {"site": "Se1", "mean": -2.31, "tensor": [[-2.94, 0, 0.24], [0, -2.56, 0], [0.05, 0, -1.42]]}, {"site": "Se2", "mean": -1.97, "tensor": [[-1.81, 0, -0.18], [0, -2.48, 0], [-0.11, 0, -1.63]]}], "infrared_active_frequencies_cm-1": [33, 46, 60, 68, 88, 129, 147, 162, 169, 171, 180, 183, 192, 209, 214], "permittivity_that_each_adds": [0.0, 0.08, 0.0, 0.11, 0.05, 0.11, 0.05, 0.01, 0.52, 0.68, 0.1, 0.0, 0.02, 0.15, 0.13], "other_optical_frequencies_cm-1": [], "highest_polar_longitudinal_frequency_cm-1": 221}, "structure": {"cell": {"a": 6.799, "b": 4.073, "c": 7.56, "beta": 106.9}, "sites": [["In", "1a", 0, 0, 0], ["In", "1b", 0.4662, 0.5, 0.0224], ["Sb", "1a", 0.2001, 0, 0.3854], ["Sb", "1b", 0.4986, 0.5, 0.401], ["Se", "1a", 0.5966, 0, 0.8639], ["Se", "1b", 0.0806, 0.5, 0.8069]], "relaxed_in": "r²SCAN+rVV10", "starting_structure": "a calculated one from the Alexandria database"}, "ground_state": {"method": "r²SCAN+rVV10", "program": "dft", "energy_above_hull_meV_per_atom": 28, "magnetic_order": "none"}, "notes_on_the_results": {"notes": ["Light that passes straight through the layers has indices of 2.602 and 3.001, which differ by 0.400.", "Of the 2.02 that the ions add to the mean permittivity, 0.68 comes from the vibration at 171 cm⁻¹ (kinetic energy 61% Se and 39% In) and 0.52 from that at 169 cm⁻¹ (51% Se and 42% In). The lowest vibration that adds 0.1 or more is at 68 cm⁻¹ (45% Sb, 38% In and 17% Se), and adds 0.11. The polar vibrations' mean frequency, weighted by what each adds and taken over inverse squares, is 145 cm⁻¹. That leaves out those under 68 cm⁻¹, which together add only 0.09.", "The lowest optical vibration's kinetic energy is 49% Sb, 34% In and 17% Se, and the highest one's 55% In and 36% Se."]}, "run_times": {"this_property": ["r²SCAN+rVV10 finite-difference Γ-point phonons with their ground state (6 atoms, 120 k-points): 3.1 min on 16 vCPUs (AMD EPYC).", "r²SCAN DFPT permittivity and Born charges with their ground state (6 atoms, 120 k-points, 840-point k-mesh for the field's response in a reduced basis): 4.0 min on 16 vCPUs (AMD EPYC).", "Together these used 1.9 vCPU-hours."]}}